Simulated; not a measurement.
{"formula": "Ag3SiF7", "space_group": "Cm", "property": "point defect", "of": {"defect": "Si vacancy"}, "method": {"name": "r²SCAN supercell at one k-point, searched from several starting structures in PBEsol, corrected for its size, and set against HSE06's band edges", "program": "VASP 6.6.1, with our DFT code for the band edges and the permittivity, and pydefect 0.10.1 for the correction"}, "notes": ["Charges from +2 to −4 were calculated, in a supercell of 88 atoms whose images lie 10.3 Å apart. There, at one mean-value k-point, away from Γ, VASP relaxed 23 defect structures with PBEsol, and then, with r²SCAN, the best at each charge that the defect held. A relaxation stops, often at its first step in the second functional, once it is predicted to gain under 4 meV more in the first or 8 meV in the second, and that gain is counted. One that runs out of steps may have up to 50 meV left. The size correction (after Kumagai and Oba) uses a static permittivity of 7.3 to 11.2 by axis.", "The remaining notes are on the crystal's structure and ground state.", "r²SCAN puts Cu's and Ag's filled d levels too high, so such a compound's gap is typically 1 to 2 eV too narrow, and can close."], "caution": "Some of these results are doubtful; see the notes after them.", "structure": {"cell": {"a": 7.152, "b": 7.198, "c": 5.945, "beta": 111.52}, "sites": [["Ag", "2a", 0, 0, 0], ["Ag", "4b", 0.0599, 0.2254, 0.4437], ["Si", "2a", 0.5027, 0, 0.9668], ["F", "2a", -0.0767, 0, 0.5881], ["F", "2a", 0.3993, 0, 0.1877], ["F", "2a", 0.6093, 0, 0.7573], ["F", "4b", 0.168, 0.3337, 0.1284], ["F", "4b", 0.3427, 0.1677, 0.8193]], "relaxed_in": "r²SCAN", "starting_structure": "a calculated one from the Alexandria database"}, "values": {"stable_charges": null, "transition_levels": null, "formation_energy_with_fermi_level_at_valence_band_top_eV": null, "formation_energy_with_fermi_level_in_mid_gap_eV": null}, "ground_state": {"method": "r²SCAN", "program": "our DFT code", "energy_above_hull_meV_per_atom": 26, "magnetic_order": "none"}, "notes_on_the_results": {"notes": ["The band edges are HSE06's, by our DFT code, 3.1 eV apart. Aligned by the mean electrostatic potential, HSE06's valence-band top lies 0.99 eV below r²SCAN's, and its conduction-band bottom 0.45 eV above r²SCAN's, whose gap is 1.62 eV with the supercell's settings. Unless it is said below, a deep level stays put while those edges move, so its depth changes by that edge's shift.", "The defect's levels aren't settled, since at a charge of −2 and −4 the whole cell rearranged. Started from the same rearrangement, the perfect supercell gains nothing that matters in PBEsol, so the rearrangement is the defect's own, and reaches too far for this cell.", "These further numbers aren't settled. States at a charge of −2 and −4 aren't counted, since the whole cell rearranged. If they are counted, then by r²SCAN's own states, at −2 and −4, (−2/−4) lies 0.46 eV below the conduction-band bottom. The formation energy in mid-gap is then 1.23 eV, under the conditions of growth that favour the defect most.", "The remaining notes are on the crystal's structure and ground state.", "The crystal's relaxation moved far from the starting structure."], "on_the_method": {"known_error": "This sort of defect wasn't checked systematically, but donors' levels deeper than 0.1 eV were 0.4 eV from measured ones on average, and anion vacancies' 0.6 eV; formation energies were 0.5 eV off for Schottky and Frenkel pairs, nearly all in halides, and a like calculation of neutral oxygen vacancies was 0.8 eV off."}}, "run_times": {"this_property": ["Our DFT code, r²SCAN single point (11 atoms, 75 k-points): 8 s on 4 vCPUs (AMD EPYC).", "Our DFT code, HSE06 single point with band energies (11 atoms, 75 k-points, bands at 2 k-points): 78 s on 16 vCPUs (AMD EPYC).", "Our DFT code, r²SCAN single point with band energies (11 atoms, 144 k-points, bands at 4 k-points): 16 s on 4 vCPUs (AMD EPYC).", "Our DFT code, r²SCAN DFPT Γ-point phonons, permittivity and Born charges with their ground state (11 atoms, 96 k-points, further k-points of its own for the field's response): 48 s on 16 vCPUs (AMD EPYC).", "pydefect, finite-size charge corrections, 21 runs: 2 to 5 s each on 4 vCPUs, summing to 52 s.", "Its runs, timed or not, include those on the perfect crystal, and any on an element, but not those behind its hull of competing phases."]}}